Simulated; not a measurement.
{"film": "amorphous In–Ga–Zn oxide (In:Ga:Zn = 2:3:1)", "defect": "one added O", "series": "Added O atoms in amorphous In–Ga–Zn oxide (In:Ga:Zn = 2:3:1), from site to site", "method": "Plane-wave PAW DFT in our DFT code, at the one k-point (¼, ¼, ¼) and at the film's own fixed lattice. r²SCAN found the structures, with the middle of a smooth cutoff at 330 eV in the searches and then at 540 eV. HSE06, DD-PBE0 and HISS are single points at those structures, at 510 eV. DD-PBE0 has 1/ε∞ = 0.282 of exact exchange, by the film's calculated ε∞, and HISS is a double range-separated hybrid. An even number of electrons was relaxed without spin, and then tested for a lower magnetic state in r²SCAN, but in the hybrids only at a peroxide's saddles with a narrow gap. \"HSE06, relaxed\" is no single point, but has each structure converged again in HSE06. At each charge DFT relaxed starting structures about the site. Where a first round of those gave a form of the wanted sort, with an even number of electrons, a learned potential proposed more. The lowest form of that sort was taken, which needn't be the lowest in the cell. Where hops were searched, it then settled, step by step, into any lower minimum that it reaches with its charge kept, either over less than 0.2 eV or, if that minimum is no hop away, by a way no higher than its lowest hop. The film wasn't annealed about it. At −2 the added O is an oxide ion like the rest, and is taken to be the one that is left over when all O are matched to the perfect film's sites by the least movement. At 0 two O are bonded, as a peroxide. The first starts lay within about 3.5 Å of the chosen O, and were followed wherever they relaxed to. The charge −1, which has one hole within 4.2 Å of the added O, was searched from their forms. A single hole counts as trapped if two atoms have at least 0.45 of its spin in r²SCAN, by Hirshfeld's moments. r²SCAN tends to spread a hole, and to distort the film too little about it. It may find none where a hybrid would, and the hybrids' single points may bind one too weakly. That, or a missed form, would make the correlation energy U too low. So a hole was also relaxed in HSE06 directly, with the metals pushed back from one O near the defect, and the spin set there. It began from r²SCAN's lowest minimum, or from the form with no hole, and r²SCAN's starts may include its result. In \"HSE06, relaxed\", levels and comparisons between sites take the lower of the two forms, unless that hole went over 4.2 Å away. Where it's over 0.1 eV the lower, those comparisons leave out the other methods' values that involve this charge, as a film's means always do. They leave out those values in every method where HSE06's hole didn't stay at the defect, and r²SCAN's lies over 0.2 eV above one that spread or went elsewhere. A formation energy has the Fermi level at the same method's conduction edge, counts O from ½O₂ at rest, and has Kumagai and Oba's correction for a charge's images. A level (q/q′) is the Fermi level at which those charges' lowest forms tie. Unless they say otherwise, levels are counted from the same method's conduction edge in the perfect cell, with its atoms at rest, so a positive one is in the band. The valence edge is that cell's highest filled level, and a level under it means that the holes would rather be in the band. Two charges' forms may lie at different places, and what is calculated from both then includes the energy of that move. The edges are from a 2×2×2 mesh through Γ. Electrons that spread over more than a quarter of the atoms are the band's, and give no value. Atoms' charges and spins, lengths and harmonic wavenumbers are r²SCAN's, the last with all but the defect's own atoms held. A free energy adds the ideal gases, those atoms' modes and an O₂'s spin states, less the chosen O's three modes for each O of the film that those atoms include or replace, and no other change in the film's vibrations or edges. To see whether the glass itself had relaxed, each of r²SCAN's forms was undone and relaxed, which can miss a gain. A form one hop away wasn't, and may include one. It's the end of a hop that was recorded, and others may end lower. In, Ga and Zn count as bonded to O, F or N within 2.65, 2.35 and 2.5 Å, and to Cl within 0.35 more. Two anions are bonded within 2.1 Å, or 2.3 with Cl. A metal's count of O leaves out an added O₂. Its bond to O is broken or made if it passes that length by 0.15 Å on both sides. Coordinates are in Å from the middle of the defect's anions, or from the O that has most of a lone hole, as are a form's distances to the chosen site and to other forms. The film's change leaves out any atom that is added or taken out, with its bonds.", "film's_making": "The film is modelled by 8 cubic, periodic and stoichiometric cells of 174 atoms, with no surface and no hydrogen of their own. A learned potential cooled each from a melt, at 10 K/ps from 1,900 to 700 K, at no pressure. r²SCAN relaxed the cells to zero pressure, though a cube keeps a shear stress of about 1 GPa, and aged them: it put a vacancy (neutral, and +2) or a proton at each O, or a hydride beside each metal atom, relaxed, undid that and relaxed again, and kept any form that was over 0.04 eV lower with no O–O or metal–metal bond. A wider search can still find lower ones. A sputtered or ALD film isn't made so, and its structure may differ.", "known_errors": "At 30 sites of ten such defects in three compositions, r²SCAN's search was repeated with up to twice the starts and other random shakes. Of their 55 forms, 51 kept their energy within 0.05 eV. The other four differed by 0.3 to 0.5 eV (20 to 35% of r²SCAN's mean gap), two each way, so a search can miss a lower form. In cells four times as large, relaxed again in r²SCAN at the lower cutoff and with no new search, 55 formation energies moved by 0.13 eV, and 39 levels by 0.12 (root mean squares; both about 9% of that gap). Those of charged added O, of two holes and of two trapped electrons moved by up to 0.5. At the same structures, 16 r²SCAN levels differed in VASP by 0.04 eV, and 47 formation energies by 0.08 (root mean squares; 3 and 6% of that gap). From each method's conduction edge, 27 two-electron levels of added O, and of N, F or Cl in an O's place, lay on average 0.60 eV higher in r²SCAN than in the RPA with G₀W₀'s edge, and 0.42 higher in HSE06 (20 and 14% of G₀W₀'s gap). DD-PBE0's and HISS's differed from the RPA's by 2 and 4% of it (root mean squares).", "lab_check": "No energy or level of this defect in an amorphous film was compared with a measurement, so those and their trends with composition are unchecked. We found no sound measured energy of a peroxide of In, Ga or Zn. In crystals, the enthalpies of making Li₂O₂, SrO₂ and BaO₂ from their metals' oxides and O₂ were compared with measured ones, at 298 K and with r²SCAN's harmonic modes. HSE06's were too high by 0.29 eV for each added O (a root mean square; 49% of their size), which misses our bar of 0.2 eV, DD-PBE0's by 49%, HISS's by 41% and r²SCAN's by 27%. HSE06's changes between metals were off by 17% of the measured changes, within our bar of 50%. HSE06's gap of amorphous InGaZnO₄ is 21% under measured ones, and DD-PBE0's and HISS's are 8 to 9% over.", "cell": {"atoms": "In24 Ga36 Zn12 O102", "side_Å": 13.13, "film's_density_g/cm³": 5.81}, "site": "cell 6, site 103, an O that was chosen at random, apart from its cell's others", "cell's_gap_eV": {"r²SCAN": 1.62, "HSE06": 2.73, "DD-PBE0": 3.75, "HISS": 3.71, "HSE06, relaxed": 2.79}, "calculated_static_permittivity_in_the_correction": 12.9, "charges": [{"charge": "0", "starting_structures": "48", "it_is": "a peroxide ion", "bonds": ["O–O at 1.452 Å"], "its_anions": [{"atom": "O", "its_metals_(and_how_many_O_each_has)": "Ga at 1.95 Å (5 O), In at 2.11 Å (7 O)", "Bader_charge_e": -0.7}, {"atom": "O", "its_metals_(and_how_many_O_each_has)": "Ga at 2.09 Å (5 O), In at 2.17 Å (5 O), In at 2.27 Å (6 O)", "Bader_charge_e": -0.72}], "from_the_chosen_site_Å": 2.77, "film's_change": {"furthest_move": "O by 0.67 Å", "move_over_0.5_Å": "1 O and 1 In", "bonds_broken": "2 In–O", "bonds_made": "2 In–O and 1 Ga–O"}, "atoms_within_3.5_Å_xyz": "O 0.11 0.39 0.60; O -0.11 -0.39 -0.60; In 1.93 -0.53 -1.32; Ga -0.30 -2.41 -0.12; Ga 0.47 -0.36 2.37; In -0.53 2.38 0.89; O -0.17 -2.05 1.69; O -2.42 1.22 -0.23; In -1.98 -0.19 -1.86; O 1.47 -2.50 -0.68; O -2.01 -2.14 -0.94; O 0.63 1.64 2.58; O 0.29 2.97 -0.98; O 2.75 1.31 -0.75; O -0.94 1.26 -3.00; O 2.33 -0.49 2.54", "its_own_atoms'_wavenumbers_cm⁻¹": [924, 589, 469, 367, 353, 187], "formation_energy_eV": {"r²SCAN": 0.71, "HSE06": 0.92, "DD-PBE0": 0.92, "HISS": 0.92, "HSE06, relaxed": 0.9}, "to_add_for_a_free_energy_eV": {"against": "0.2 bar of O₂"}}, {"charge": "−1", "starting_structures": "10, of which 8 trapped their charge on other atoms", "its_anions": [{"atom": "O", "its_metals_(and_how_many_O_each_has)": "Ga at 1.89 Å (5 O), Ga at 2.07 Å (5 O), In at 2.10 Å (5 O)", "Bader_charge_e": -1.02, "spin": 0.44}], "atoms_with_at_least_0.1_of_the_hole's_spin": [{"atom": "O", "its_metals_(and_how_many_O_each_has)": "Ga at 1.89 Å (5 O), Ga at 2.07 Å (5 O), In at 2.10 Å (5 O)", "Bader_charge_e": -1.02, "spin": 0.44, "is_the_defect's_own_atom": true}, {"atom": "O", "its_metals_(and_how_many_O_each_has)": "Ga at 2.02 Å (5 O), In at 2.12 Å (5 O), In at 2.20 Å (6 O)", "Bader_charge_e": -1.05, "spin": 0.42, "from_the_first_Å": 2.21, "is_the_defect's_own_atom": false}], "from_the_chosen_site_Å": 1.88, "film's_change": {"furthest_move": "O by 0.70 Å", "move_over_0.5_Å": "1 O and 1 In", "bonds_broken": "2 In–O", "bonds_made": "2 In–O and 1 Ga–O"}, "atoms_within_3.5_Å_xyz": "O 0.00 0.00 0.00; Ga 1.33 -0.78 1.10; Ga -2.06 0.18 -0.02; In 0.68 1.92 -0.50; O 0.81 -0.77 -1.91; O -1.64 0.85 -1.68; O 1.83 1.33 1.19; O 0.81 -2.51 0.40; O -1.99 1.27 1.50; O 0.12 -1.15 2.55; O -2.27 -1.57 0.54; Zn -0.79 0.54 2.83; Ga 0.63 -2.73 -1.44; O -0.98 3.19 -0.33; In -0.99 -0.60 -3.16", "formation_energy_eV": {"r²SCAN": 0.06, "HSE06": 0.36, "DD-PBE0": -0.04, "HISS": 0.13, "HSE06, relaxed": 0.31}, "of_which_the_images'_correction_in_r²SCAN_eV": 0.09, "the_hole_as_it_relaxed_in_HSE06_directly,_with_that_method's_lengths_and_spins": {"its_anions": [{"atom": "O", "its_metals_(and_how_many_O_each_has)": "Ga at 1.89 Å (5 O), In at 2.09 Å (5 O), Ga at 2.11 Å (5 O)", "spin": 0.46}], "atoms_with_at_least_0.1_of_the_hole's_spin": [{"atom": "O", "its_metals_(and_how_many_O_each_has)": "Ga at 1.89 Å (5 O), In at 2.09 Å (5 O), Ga at 2.11 Å (5 O)", "spin": 0.46, "is_the_defect's_own_atom": true}, {"atom": "O", "its_metals_(and_how_many_O_each_has)": "Ga at 2.02 Å (5 O), In at 2.12 Å (5 O), In at 2.20 Å (6 O)", "spin": 0.45, "from_the_first_Å": 2.15, "is_the_defect's_own_atom": false}], "from_the_chosen_site_Å": 1.88, "from_the_other_charges'_forms_Å": {"0": 1.7, "−2": 0.7}, "film's_change": {"furthest_move": "O by 0.70 Å", "move_over_0.5_Å": "1 O and 1 In", "bonds_broken": "2 In–O", "bonds_made": "2 In–O and 1 Ga–O"}, "formation_energy_eV": {"HSE06, relaxed": 0.31}}}, {"charge": "−2", "starting_structures": "39", "it_is": "an oxide ion", "its_anions": [{"atom": "O", "its_metals_(and_how_many_O_each_has)": "Ga at 1.84 Å (4 O), Ga at 2.00 Å (5 O), In at 2.06 Å (6 O), Zn at 2.14 Å (5 O)", "Bader_charge_e": -1.31}], "from_the_chosen_site_Å": 1.7, "film's_change": {"furthest_move": "O by 0.97 Å", "move_over_0.5_Å": "1 O", "bonds_broken": "1 Ga–O", "bonds_made": "1 In–O and 1 Ga–O"}, "atoms_within_3.5_Å_xyz": "O 0.00 0.00 0.00; Ga 1.37 -1.10 0.54; Ga -1.92 0.01 -0.54; In 0.72 1.47 -1.25; Zn -0.60 0.36 2.02; O 0.19 -1.48 2.05; O -2.08 1.13 0.95; O 2.19 1.45 0.28; O -1.32 0.69 -2.18; O -2.15 -1.78 -0.10; O 1.03 -0.84 -2.47; O 0.87 -2.70 -0.25; O -0.69 3.00 -0.82; O 0.47 1.94 2.60; O 3.21 -1.07 0.56; In -1.04 -3.11 1.03", "its_own_atoms'_wavenumbers_cm⁻¹": [665, 550, 348], "formation_energy_eV": {"r²SCAN": -1.31, "HSE06": -1.43, "DD-PBE0": -2.3, "HISS": -2.28, "HSE06, relaxed": -1.5}, "of_which_the_images'_correction_in_r²SCAN_eV": 0.42, "to_add_for_a_free_energy_eV": {"against": "0.2 bar of O₂", "100 °C": 0.41, "250 °C": 0.56}}], "between_the_charges'_forms_in_r²SCAN_Å": {"0 and −1": 1.7, "0 and −2": 2.4, "−1 and −2": 0.7}, "levels_from_the_conduction_edge_eV": {"(0/−2)": {"r²SCAN": -1.01, "HSE06": -1.17, "DD-PBE0": -1.61, "HISS": -1.6, "HSE06, relaxed": -1.2}, "(0/−1)": {"r²SCAN": -0.65, "HSE06": -0.56, "DD-PBE0": -0.96, "HISS": -0.79, "HSE06, relaxed": -0.59}, "(−1/−2)": {"r²SCAN": -1.37, "HSE06": -1.78, "DD-PBE0": -2.26, "HISS": -2.41, "HSE06, relaxed": -1.81}}, "those_levels_over_the_valence_edge_eV": {"(0/−2)": {"r²SCAN": 0.61, "HSE06": 1.56, "DD-PBE0": 2.14, "HISS": 2.1, "HSE06, relaxed": 1.59}, "(0/−1)": {"r²SCAN": 0.97, "HSE06": 2.17, "DD-PBE0": 2.79, "HISS": 2.91, "HSE06, relaxed": 2.2}, "(−1/−2)": {"r²SCAN": 0.25, "HSE06": 0.95, "DD-PBE0": 1.49, "HISS": 1.29, "HSE06, relaxed": 0.98}}, "correlation_energy_U,_the_second_electron's_level_less_the_first's_eV": {"r²SCAN": -0.73, "HSE06": -1.22, "DD-PBE0": -1.3, "HISS": -1.62, "HSE06, relaxed": -1.22}, "stablest_of_these_charges_at_the_conduction_edge,_before_any_hop": {"r²SCAN": "−2", "HSE06": "−2", "DD-PBE0": "−2", "HISS": "−2", "HSE06, relaxed": "−2"}, "those_methods_agree_on_it": true, "notes": ["At charge −1, r²SCAN's search also reached a form that is 0.23 eV lower, but isn't counted, as it traps its charge on other atoms."], "note_on_the_runs": "A run of rough relaxations has up to four, with the time of all and the steps of the longest.", "run_times": ["rough r²SCAN relaxations of a search, in our DFT code, 39 runs (174 to 175 atoms): 66 to 2,246 s each on 4 vCPUs (AMD EPYC, Intel Xeon).", "relaxations with a learned potential, and not DFT, 2 runs (175 atoms): 6 to 7 s each on one shared H100.", "r²SCAN relaxation and single point, in our DFT code, 5 runs (174 to 175 atoms): 164 to 836 s each on 8 vCPUs (AMD EPYC, Intel Xeon).", "single points in HSE06, DD-PBE0, HISS, with the search for lower states, in our DFT code, 5 runs (174 to 175 atoms): 49 to 122 s each on one H100.", "HSE06 relaxation and single point, in our DFT code, 6 runs (174 to 175 atoms): 24 to 66 s each on one H100.", "r²SCAN force constants by finite differences, in our DFT code, 3 runs (174 to 175 atoms): 317 to 631 s each on 8 vCPUs (AMD EPYC, Intel Xeon).", "the molecule O₂ in each method, in our DFT code (2 atoms): 42 s on one H200.", "single points in r²SCAN, HSE06, DD-PBE0, HISS, with the search for lower states, in our DFT code (174 atoms): 141 s on one H100.", "single points in HSE06, with the search for lower states, in our DFT code (174 atoms): 43 s on one H100."]}